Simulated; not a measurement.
{"material": "amorphous SiO₂/largely crystalline HfO₂ with an oxide layer of 50% In and 50% Ti", "family": "dipole layers between amorphous silica and largely crystalline hafnia", "design": {"dopant": "In", "codopant": "Ti", "share": 50}, "added_cations_1e14_per_cm2": {"In": 3.63, "Ti": 3.63}, "method": "Learned potentials made this structure. NEP89 quenched the two films, and PET-MAD relaxed them, and then, with every mass set to 25 u, melted the middle of the stack at 5000 K, held it at 3200 K for 4.5 ps, cooled it to 1400 K in 9 ps and then to 100 K, and relaxed it. r²SCAN at 500 eV (PAW, Γ point, dipole correction) then relaxed it for up to 12 steps, towards 0.12 eV/Å. Atoms tagged 0 stayed where the potentials put them, and those tagged 2 moved as one body. The undoped stacks' and crystalline oxides' values were calculated beforehand in the DFT code, with the same PAW files. A threshold shift is the vacuum step of a blank, which is the same stack with a layer of HfO₂, less this stack's.", "check_against_measurements": "This method missed its check: for six elements, differences between mean shifts were 0.32 V off, where 0.25 was allowed and predicting no change gives 0.44. That supports a large change's direction, and not its size. The other quantities are unchecked. No measured shift was compared for In. Measured with Ti alone, in other stacks: about +0.25 V for 1 nm of its oxide (Maeng et al., Applied Physics Letters 96, 082905, 2010).", "limits": "There is no silicon channel, gate metal or fixed charge, and the layer was put at the interface by hand. The potentials have no explicit long-range electrostatics. PET-MAD's energies favour large dipoles more than r²SCAN's do, so it probably exaggerates differences between layers. The slab's free faces can set its gap. The melt's height is fixed by an assumed volume for each oxide, which the added thickness mostly repeats.", "note": "This is one small glass. Its step scatters from glass to glass by 0.6 to 1.2 V, depending on the layer, so only the mean of many is a prediction. A state's shares are as the DFT code divides it among the atoms, and another division would give other shares.", "zero_of_the_shifts": "The blank only adds HfO₂ to HfO₂, which should shift nothing, yet its vacuum step lies 0.26 ± 0.05 V from that of the stack with no layer, for an unknown cause. So the zero of these shifts is unsure by about that much, and those from the blank were mostly more negative than the measured ones. This layer's mean shift is negative from the blank and positive from the stack with no layer, so the calculation doesn't show which way it moves a threshold.", "threshold_shift_of_all_cells_V": {"mean": -0.048, "standard_error": 0.059, "cells": 126, "mean_from_the_stack_with_no_layer": 0.223}, "r2SCAN": {"vacuum_step_hafnia_less_silica_eV": -1.595, "slab_gap_eV": 3.339, "highest_filled_state_shares": {"O": 0.94, "Si": 0.0, "Hf": 0.03, "Ti": 0.01, "In": 0.01}, "lowest_empty_state_shares": {"O": 0.29, "Si": 0.01, "Hf": 0.03, "Ti": 0.51, "In": 0.16}, "threshold_shift_V": 0.861, "largest_force_left_eV_per_angstrom": 0.104, "dopants": {"In": {"effective_coordination_number": 4.87, "oxygen_bond_angstrom": 2.134, "share_of_its_oxygens_on_Si": 0.17, "share_of_its_oxygens_on_Hf": 0.67}, "Ti": {"effective_coordination_number": 3.98, "oxygen_bond_angstrom": 1.859, "share_of_its_oxygens_on_Si": 0.36, "share_of_its_oxygens_on_Hf": 0.36}}, "Si_O_Si_bridges": 41, "oxygens_on_one_Si": 14, "O_O_bonds": 0}, "structure_from_the_learned_potentials": {"cell_angstrom": [10.5, 10.5, 29.0], "elements": "O O Si O O O O O O O Si O O O Si Si O O Si Si O O Si Si O O Si O Si Si O Si Si Si Si Si O Si Si O Si O Si O O O O O Si O O O O O O Si O O O O O O O Si O O Si O O O O O O Hf Hf Hf O O O Hf O O O O O Hf O O O Hf Hf Hf O O O Hf O O O O O Hf O O O O O O O Hf O O O O Hf O Hf O O Hf Hf O O O Hf O O O O O Hf O Hf Hf Hf Hf O Hf O O O Hf O Hf O O Ti O Ti In Ti O Ti In O O O In O In O O O O O O", "tags": "1010001011010010111101101000001110001111111110101111000010000010000101112211222121112211111212222121121221212212111112122111222222211112111222211111111111111111111111", "positions_angstrom": [[8.439, 8.744, 9.997], [10.096, 2.97, 6.044], [3.422, 9.657, 13.237], [10.276, 7.886, 8.167], [8.275, 9.634, 7.523], [0.673, 5.413, 7.285], [7.685, 3.561, 10.254], [6.567, 9.819, 5.378], [1.465, 5.61, 12.215], [2.288, 0.242, 13.574], [7.968, 6.648, 6.392], [6.708, 4.305, 13.092], [10.433, 0.871, 7.588], [6.603, 4.826, 8.384], [5.88, 1.21, 13.128], [10.237, 1.318, 6.033], [9.86, 9.268, 18.306], [6.873, 1.333, 17.852], [8.839, 1.072, 11.897], [0.494, 5.953, 10.983], [8.426, 7.992, 5.537], [3.679, 0.627, 10.319], [5.422, 5.112, 12.44], [3.906, 7.888, 7.942], [10.255, 7.381, 11.287], [9.047, 0.356, 5.409], [1.273, 0.52, 8.419], [5.052, 3.951, 6.563], [8.095, 9.594, 5.91], [8.754, 8.41, 8.475], [5.406, 4.851, 10.825], [3.016, 9.64, 10.256], [3.255, 2.077, 9.713], [2.573, 0.771, 5.879], [4.541, 2.48, 7.014], [5.128, 10.182, 6.044], [3.077, 9.067, 11.762], [8.889, 7.952, 18.599], [9.134, 8.547, 11.454], [3.965, 4.657, 12.993], [6.818, 4.894, 10.013], [4.046, 0.516, 16.333], [3.419, 3.215, 12.384], [3.2, 3.249, 10.79], [8.812, 3.704, 15.992], [2.347, 10.496, 7.315], [9.591, 1.774, 13.136], [4.578, 6.407, 7.794], [9.27, 3.404, 10.014], [10.131, 4.557, 10.791], [7.664, 6.012, 10.895], [9.428, 1.873, 10.573], [7.896, 7.128, 7.962], [5.435, 1.147, 6.726], [3.135, 2.264, 6.218], [9.962, 4.317, 7.006], [9.515, 10.074, 11.841], [4.354, 2.448, 8.62], [2.32, 7.533, 7.704], [6.473, 6.124, 6.035], [8.878, 5.3, 6.282], [1.109, 0.936, 5.198], [3.926, 8.615, 9.39], [0.96, 6.769, 8.179], [9.624, 3.639, 8.452], [4.681, 8.892, 6.929], [5.628, 5.337, 7.186], [1.774, 1.931, 9.054], [3.78, 10.468, 5.12], [3.449, 8.448, 14.331], [1.954, 2.974, 12.984], [1.495, 9.894, 9.613], [5.695, 5.674, 21.87], [6.95, 2.172, 23.451], [8.402, 0.385, 18.742], [10.488, 2.712, 16.704], [8.418, 5.676, 22.056], [5.696, 2.173, 21.869], [5.658, 0.424, 23.826], [5.629, 5.46, 19.71], [5.656, 7.429, 23.826], [2.127, 9.386, 18.208], [3.931, 5.662, 18.595], [1.836, 0.625, 19.947], [0.403, 3.925, 23.818], [9.534, 7.425, 22.344], [5.876, 6.597, 12.869], [4.438, 2.378, 18.178], [6.796, 8.693, 16.141], [2.996, 6.291, 15.325], [5.901, 2.3, 19.709], [6.952, 9.171, 23.451], [1.74, 2.154, 17.853], [3.17, 2.175, 22.066], [5.699, 9.17, 21.868], [9.533, 3.925, 22.343], [0.404, 0.424, 23.818], [7.569, 8.855, 18.958], [8.42, 9.174, 22.058], [4.542, 3.806, 20.329], [2.216, 7.054, 16.883], [4.282, 7.427, 22.356], [9.529, 7.227, 19.922], [8.1, 7.423, 23.874], [2.845, 3.925, 23.878], [8.794, 7.079, 17.267], [5.657, 3.927, 23.826], [1.66, 7.349, 19.739], [8.098, 3.925, 23.87], [1.695, 9.174, 23.451], [9.821, 3.943, 20.279], [0.403, 7.424, 23.818], [0.896, 6.028, 14.785], [4.479, 0.419, 20.057], [0.488, 5.459, 19.669], [0.149, 1.007, 15.77], [0.598, 2.273, 19.785], [0.446, 5.669, 21.862], [9.318, 5.135, 13.313], [1.696, 5.672, 23.45], [6.952, 5.675, 23.451], [3.124, 4.499, 15.969], [9.826, 0.385, 20.28], [0.675, 3.391, 14.928], [9.533, 0.426, 22.345], [3.168, 9.177, 22.065], [2.844, 0.425, 23.88], [3.169, 5.676, 22.064], [0.443, 2.173, 21.863], [8.099, 0.423, 23.873], [4.284, 0.426, 22.357], [6.905, 3.936, 19.443], [5.768, 9.311, 19.79], [3.247, 0.557, 18.323], [3.245, 7.561, 18.474], [4.285, 3.927, 22.354], [7.664, 5.96, 15.094], [0.839, 1.521, 14.008], [4.709, 7.545, 20.216], [0.445, 9.17, 21.863], [8.416, 2.174, 22.057], [1.697, 2.174, 23.45], [2.842, 7.425, 23.879], [0.828, 9.356, 19.747], [4.673, 2.198, 12.629], [1.318, 6.228, 9.645], [6.66, 6.945, 16.473], [6.512, 1.806, 14.509], [7.745, 6.265, 12.758], [5.56, 1.975, 16.37], [0.543, 4.707, 13.534], [8.224, 8.003, 12.682], [7.32, 4.017, 14.91], [3.0, 3.945, 17.935], [1.822, 3.976, 19.751], [9.606, 1.986, 18.378], [4.998, 10.304, 13.405], [9.76, 5.733, 16.073], [4.611, 9.161, 18.122], [4.843, 9.176, 15.767], [6.01, 3.997, 16.022], [7.059, 0.533, 20.201], [0.3, 4.8, 17.702], [4.826, 6.942, 16.033], [6.489, 6.519, 18.235], [7.188, 1.018, 12.119]]}, "structure_after_r2SCAN": {"cell_angstrom": [10.5, 10.5, 29.0], "elements": "O O Si O O O O O O O Si O O O Si Si O O Si Si O O Si Si O O Si O Si Si O Si Si Si Si Si O Si Si O Si O Si O O O O O Si O O O O O O Si O O O O O O O Si O O Si O O O O O O Hf Hf Hf O O O Hf O O O O O Hf O O O Hf Hf Hf O O O Hf O O O O O Hf O O O O O O O Hf O O O O Hf O Hf O O Hf Hf O O O Hf O O O O O Hf O Hf Hf Hf Hf O Hf O O O Hf O Hf O O Ti O Ti In Ti O Ti In O O O In O In O O O O O O", "tags": "1010001011010010111101101000001110001111111110101111000010000010000101112211222121112211111212222121121221212212111112122111222222211112111222211111111111111111111111", "positions_angstrom": [[8.424, 8.758, 9.992], [10.096, 2.97, 6.044], [3.361, 9.7, 13.255], [10.276, 7.886, 8.167], [8.275, 9.634, 7.523], [0.673, 5.413, 7.285], [7.66, 3.574, 10.255], [6.567, 9.819, 5.378], [1.378, 5.633, 12.27], [2.218, 0.285, 13.568], [7.968, 6.648, 6.392], [6.624, 4.367, 13.129], [10.433, 0.871, 7.588], [6.603, 4.826, 8.384], [5.813, 1.244, 13.197], [10.237, 1.318, 6.033], [9.53, 9.402, 18.401], [6.544, 1.455, 17.943], [8.794, 1.099, 11.935], [0.453, 5.973, 10.998], [8.426, 7.992, 5.537], [3.672, 0.63, 10.317], [5.347, 5.144, 12.42], [3.906, 7.888, 7.942], [10.221, 7.407, 11.301], [9.047, 0.356, 5.409], [1.273, 0.52, 8.419], [5.052, 3.951, 6.563], [8.095, 9.594, 5.91], [8.754, 8.41, 8.475], [5.368, 4.84, 10.813], [3.006, 9.645, 10.262], [3.246, 2.08, 9.713], [2.573, 0.771, 5.879], [4.541, 2.48, 7.014], [5.128, 10.182, 6.044], [3.054, 9.09, 11.778], [8.556, 8.079, 18.684], [9.101, 8.574, 11.458], [3.902, 4.689, 12.978], [6.784, 4.897, 10.011], [3.77, 0.609, 16.424], [3.366, 3.232, 12.409], [3.128, 3.228, 10.815], [8.628, 3.76, 16.027], [2.347, 10.496, 7.315], [9.561, 1.792, 13.17], [4.578, 6.407, 7.794], [9.245, 3.416, 10.015], [10.08, 4.586, 10.799], [7.61, 6.033, 10.884], [9.389, 1.894, 10.607], [7.896, 7.128, 7.962], [5.435, 1.147, 6.726], [3.135, 2.264, 6.218], [9.962, 4.317, 7.006], [9.463, 10.101, 11.86], [4.354, 2.448, 8.62], [2.32, 7.533, 7.704], [6.473, 6.124, 6.035], [8.878, 5.3, 6.282], [1.109, 0.936, 5.198], [3.912, 8.612, 9.397], [0.96, 6.769, 8.179], [9.624, 3.639, 8.452], [4.681, 8.892, 6.929], [5.628, 5.337, 7.186], [1.774, 1.934, 9.04], [3.78, 10.468, 5.12], [3.328, 8.512, 14.372], [1.934, 3.016, 13.092], [1.486, 9.9, 9.618], [5.341, 5.824, 21.964], [6.596, 2.322, 23.545], [8.079, 0.524, 18.828], [10.296, 2.764, 16.732], [8.064, 5.827, 22.15], [5.342, 2.323, 21.963], [5.304, 0.574, 23.92], [5.323, 5.608, 19.802], [5.302, 7.579, 23.919], [1.814, 9.529, 18.354], [3.637, 5.833, 18.683], [1.494, 0.779, 20.047], [0.049, 4.075, 23.912], [9.18, 7.575, 22.438], [5.803, 6.638, 12.813], [4.144, 2.511, 18.245], [6.569, 8.778, 16.234], [2.829, 6.379, 15.381], [5.57, 2.444, 19.797], [6.598, 9.321, 23.545], [1.466, 2.307, 17.981], [2.816, 2.326, 22.159], [5.345, 9.32, 21.962], [9.179, 4.075, 22.437], [0.05, 0.574, 23.912], [7.239, 8.993, 19.038], [8.066, 9.324, 22.151], [4.203, 3.961, 20.399], [2.128, 7.302, 16.886], [3.928, 7.578, 22.45], [9.166, 7.376, 20.035], [7.746, 7.573, 23.968], [2.491, 4.075, 23.972], [8.561, 7.169, 17.373], [5.303, 4.077, 23.92], [1.286, 7.477, 19.82], [7.744, 4.075, 23.964], [1.341, 9.324, 23.545], [9.465, 4.075, 20.357], [0.049, 7.575, 23.912], [0.72, 6.115, 14.862], [4.14, 0.555, 20.137], [0.126, 5.593, 19.744], [0.091, 1.073, 15.829], [0.252, 2.425, 19.869], [0.092, 5.819, 21.956], [9.203, 5.206, 13.347], [1.342, 5.823, 23.544], [6.598, 5.825, 23.545], [2.897, 4.616, 16.098], [9.479, 0.546, 20.374], [0.518, 3.456, 14.968], [9.179, 0.576, 22.439], [2.814, 9.327, 22.159], [2.49, 0.576, 23.974], [2.815, 5.826, 22.158], [0.089, 2.323, 21.957], [7.745, 0.574, 23.967], [3.93, 0.576, 22.45], [6.579, 4.07, 19.538], [5.453, 9.464, 19.885], [2.917, 0.709, 18.416], [2.915, 7.717, 18.628], [3.931, 4.077, 22.448], [7.523, 6.028, 15.169], [0.792, 1.571, 14.061], [4.384, 7.698, 20.319], [0.091, 9.32, 21.957], [8.062, 2.324, 22.151], [1.343, 2.324, 23.544], [2.488, 7.575, 23.972], [0.479, 9.514, 19.85], [4.632, 2.233, 12.643], [1.292, 6.234, 9.662], [6.463, 7.016, 16.533], [6.353, 1.864, 14.608], [7.662, 6.315, 12.729], [5.269, 2.082, 16.416], [0.419, 4.789, 13.607], [8.17, 8.04, 12.676], [7.132, 4.095, 14.972], [2.717, 4.099, 18.078], [1.47, 4.136, 19.87], [9.34, 2.07, 18.395], [4.92, 10.346, 13.445], [9.54, 5.823, 16.132], [4.318, 9.262, 18.204], [4.597, 9.244, 15.916], [5.802, 4.074, 16.057], [6.73, 0.675, 20.296], [0.058, 4.931, 17.77], [4.715, 6.935, 15.97], [6.215, 6.636, 18.32], [7.148, 1.059, 12.218]]}, "run_times": ["melt and quench of 2 cells with the learned potential PET-MAD, 64 runs (166 atoms): 2,006 to 6,057 s each on 4 vCPUs (AMD EPYC, Intel Xeon).", "r²SCAN relaxation, 127 runs (166 atoms): 87 to 971 s each on 16 vCPUs (AMD EPYC, Intel Xeon).", "HSE06 single point, 4 runs (166 atoms): 554 to 1,938 s each on 16 vCPUs (AMD EPYC, Intel Xeon)."]}